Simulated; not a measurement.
{"formula": "TlAg2AlSe4", "space_group": "I-4", "property": "spin–orbit splittings at the band edges", "method": {"name": "r²SCAN with spin–orbit coupling", "program": "dft", "known_error": "In our tests on 11 semiconductors with no atom heavier than tellurium, r²SCAN's split-off energies were typically 5% under the measured ones (in Carrier and Wei, arXiv:cond-mat/0403409), while its gaps are usually too narrow, and its spin splittings have had only one test against measurement (Sakano et al., arXiv:1205.3005)."}, "notes": ["The bands, and so the gap, were made self-consistent with spin–orbit coupling, with no atom moved.", "Coordinates of k are in the reciprocal axes of the conventional cell.", "The remaining notes are on the crystal's structure and ground state.", "r²SCAN+rVV10 puts Cu's and Ag's filled d levels too high, so such a compound's gap is typically 0.6 to 1.1 eV too narrow, and can close."], "caution": "Some of these results are doubtful; see the notes after them.", "structure": {"cell": {"a": 6.06, "c": 11.517}, "sites": [["Tl", "2a", 0, 0, 0], ["Ag", "2b", 0, 0, 0.5], ["Ag", "2c", 0, 0.5, 0.25], ["Al", "2d", 0, 0.5, 0.75], ["Se", "8g", 0.2288, 0.2638, 0.6348]], "relaxed_in": "r²SCAN+rVV10", "starting_structure": "a calculated one, made by putting other elements into a structure from the Materials Project or the Crystallography Open Database and relaxing it with the learned potential PET-OMat"}, "values": {"r²SCAN_gap_without_the_coupling_eV": 0.49, "r²SCAN_gap_with_the_coupling_eV": 0.45, "valence_top_at": "near k = (0.04, 0, 0)", "conduction_bottom_at": "Γ", "valence_split_off_energy_eV": 0.2, "valence_spin_splitting_meV": 25, "valence_spin_splitting_coefficient_α_eV_Å": 0.24, "conduction_spin_splitting_meV": 0, "conduction_spin_splitting_coefficient_α_eV_Å": 0.09}, "ground_state": {"method": "r²SCAN+rVV10", "program": "dft", "energy_above_hull_meV_per_atom": 33, "magnetic_order": "none"}, "notes_on_the_results": {"notes": ["r²SCAN's gap with the coupling, 0.45 eV, is well under HSE06's with spin–orbit coupling, 0.95, which can make the spin splittings many times too large.", "Without the coupling, the valence edge at Γ has three levels within 88 meV. With it, the second pair of levels there lies 61 meV lower than the first, and the third 244 meV lower. That fits one threefold level which the crystal field has split, with a split-off energy of 202 meV, though the levels' orbitals weren't examined.", "Without the coupling, the conduction edge isn't a threefold level that lies clear of the other bands, so it gets no split-off energy.", "Spins at the valence edge: the band's two branches lie 25 meV apart. The edge lies 0.043 Å⁻¹ from Γ, where time reversal makes them meet, and 2.2 meV higher than the band there. Near Γ they part by 2αk, with a linear coefficient α of 0.24 eV Å across [0 0 1] and next to nothing along it. The spins turn the opposite way to k as k goes round the point, in Dresselhaus's pattern. Their component along any one axis makes up at most 50% of their squared length, with each direction of k weighted by its splitting squared. Rashba's pattern makes up 0% of the spins' squared length, with the same weights.", "Spins at the conduction edge: the band's two branches lie within 1 meV of each other. Near Γ they part by 2αk, with a linear coefficient α of 0.09 eV Å across [0 0 1] and next to nothing along it. The spins turn the opposite way to k as k goes round the point, in Dresselhaus's pattern. Their component along any one axis makes up at most 50% of their squared length, with each direction of k weighted by its splitting squared. Rashba's pattern makes up 0% of the spins' squared length, with the same weights."]}, "run_times": {"this_property": ["r²SCAN single point, 2 runs (8 atoms): 11 s (4×4×4 k-mesh) and 19 s (200 k-points) on 4 vCPUs (Intel Xeon).", "r²SCAN single point with band energies, 3 runs (8 atoms, 5×5×5 k-mesh): from 14 s (bands at 3 k-points) to 41 s (bands at 97 k-points) on 4 vCPUs (Intel Xeon), summing to 72 s.", "r²SCAN+SOC single point with band energies (8 atoms, 75 k-points, with a search for the band edges over many further k-points): 33 s on 16 vCPUs (Intel Xeon).", "Together these used 16 vCPU-minutes."]}}